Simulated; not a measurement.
{"formula": "Ce2Np2S7", "space_group": "Imm2", "property": "Mössbauer parameters", "of": {"nucleus": "237Np"}, "method": {"name": "r²SCAN", "program": "dft", "known_error": "In our tests its isomer shifts missed 6 measured ones by 6 mm/s on average, of a range of 92."}, "notes": ["The parameters are for atoms at rest. They are calculated with harder PAW data than usual. Velocities are for the γ ray of 59.54 keV. The coupling is eQVzz, for the ground level's tabulated quadrupole moment Q of +3886 mb (Stone, IAEA, INDC(NDS)-0833, 2021). A site's number counts its element's sites in the structure's order.", "The isomer shift is against NpAl₂, from the density at the nucleus by a straight line that is fitted to the measured shifts of 6 sites. So few sites, of which only one is in a metal, make the known error itself unsure. The one of Np(VI) was missed by 16 mm/s when it was left out of the fit. We haven't compared this nucleus's calculated couplings with measured ones.", "Spin–orbit coupling is left out, which can move the gradients at and beside Ce and Np. In our tests it moved some heavy elements' by next to nothing, and Bi's in Bi₂Se₃ by over half.", "The gradients are those of the magnetic state, whose order, uneven filling of the orbitals or slight distortion can give a site a gradient or an asymmetry that the structure's symmetry forbids.", "The remaining notes are on the crystal's structure and ground state.", "r²SCAN leaves the 4f electron of trivalent Ce at the Fermi level, which can make an insulator a metal. A partly filled 4f shell has several states in r²SCAN, and a calculation can end in one that is up to 0.1 eV per atom above the lowest.", "A partly filled 5f shell has several states in r²SCAN, and a calculation can end in one that is up to 0.1 eV per atom above the lowest, with another gap and another ranking of the magnetic orders.", "The ground state's moments on neptunium are the spins alone, without the orbital moments that spin–orbit coupling brings. The real moments on neptunium, and their order, may be quite different, or they may vanish.", "r²SCAN puts the filled 5f levels of neptunium too high and the empty ones too low, which can close a gap, and then makes its magnetic order unreliable.", "r²SCAN can give a metal moments that are too large, or that the real one lacks, and can choose the wrong order."], "caution": "The crystal's structure or ground state is in some doubt; see the notes after the results.", "structure": {"cell": {"a": 4.063, "b": 14.102, "c": 8.636}, "sites": [["Ce", "4d", 0, 0.2428, 0], ["Np", "2a", 0, 0, 0.2518], ["Np", "2b", 0, 0.5, 0.2114], ["S", "2a", 0, 0, 0.9339], ["S", "4d", 0, 0.1075, 0.5302], ["S", "4d", 0, 0.316, 0.3068], ["S", "4d", 0, 0.369, 0.7047]], "relaxed_in": "r²SCAN", "starting_structure": "a calculated one from the Alexandria database"}, "values": {"sites": {"Np1": {"isomer_shift_mm_per_s": 3, "quadrupole_coupling_mm_per_s": null}, "Np2": {"isomer_shift_mm_per_s": 12, "quadrupole_coupling_mm_per_s": null}}, "mean_isomer_shift_mm_per_s": 8}, "ground_state": {"method": "r²SCAN", "program": "dft", "energy_above_hull_meV_per_atom": 42, "magnetic_order": "ferromagnetic", "kind_of_order_is_decided_in_this_method": false}, "notes_on_the_results": {"notes": ["At Np1 the calculation gives a quadrupole coupling eQVzz of −14.78 mm/s, from Vzz = −7.55 at 54° to its shortest bond (to S) and η = 0.02, with Vzz in 10²¹ V/m².", "At Np2 the calculation gives a quadrupole coupling eQVzz of +37.10 mm/s, from Vzz = +19.0 along c and η = 0.95, with Vzz in 10²¹ V/m².", "No quadrupole coupling is given as a value, since the f shell may be partly filled, and this calculation can't be relied on for which of its orbitals are filled.", "No hyperfine field is given, since at Np it usually comes mostly from the 5f electrons' orbital moment, which needs spin–orbit coupling.", "The remaining notes are on the crystal's structure and ground state.", "The magnetic order is undecided, since the lowest states are too close to rank with confidence.", "Relaxing the crystal in its magnetic order failed or led to another order, so its structure is not its own minimum.", "A distortion to a lower symmetry strains the crystal by up to 0.3% and shifts atoms by up to 0.03 Å, which is averaged out in the structure that is given."]}, "run_times": {"this_property": ["r²SCAN single point with electric field gradients (22 atoms, 432 k-points, spin-polarised, 800 eV cutoff): 31 min on 32 vCPUs (AMD EPYC).", "r²SCAN single point with electric field gradients (22 atoms, 225 k-points, spin-polarised, 800 eV cutoff): 57 min on 16 vCPUs (Intel Xeon).", "Together these used 32 vCPU-hours."]}}